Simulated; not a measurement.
{"formula": "Y5Fe2Te2", "space_group": "Cmcm", "property": "altermagnetism and spin splitting", "method": {"name": "r²SCAN+rVV10", "program": "dft", "known_error": "Its classing of a given order agreed with a second analysis for all 137 antiferromagnets in our tests, so it is as sure as the calculated order and structure."}, "notes": ["These values belong to the calculated collinear order, which may well not be the real one, and another order would have others.", "The values leave out spin–orbit coupling.", "The remaining notes are on the crystal's structure and ground state.", "r²SCAN+rVV10 can give a metal moments that are too large, or that the real one lacks, and can choose the wrong order."], "structure": {"cell": {"a": 3.993, "b": 15.124, "c": 15.11}, "sites": [["Y", "4c", 0, 0.1065, 0.25], ["Y", "8f", 0, 0.2447, 0.6259], ["Y", "8f", 0, 0.4644, 0.1199], ["Fe", "4c", 0, 0.3248, 0.25], ["Fe", "4c", 0, 0.9056, 0.25], ["Te", "8f", 0, 0.1178, 0.0386]], "relaxed_in": "r²SCAN+rVV10", "starting_structure": "a measured one from the Crystallography Open Database"}, "values": {"is_altermagnet": false, "largest_spin_moment_within_a_sphere_μB": 2.35}, "ground_state": {"method": "r²SCAN+rVV10", "program": "dft", "energy_above_hull_meV_per_atom": 22, "magnetic_order": "antiferromagnetic"}, "notes_on_the_results": {"notes": ["In the calculated order, spins are parallel out to 6.11 Å, and opposed in all of the Fe1–Fe2 pairs at 6.34 Å and in all at 7.49 Å. An element's sites are numbered as they come in the structure. The real crystal's pattern can be another.", "It isn't an altermagnet, since a translation takes one spin's atoms to the other's, which makes the two spins' bands the same at every k-point. None of the orders that were searched is one."]}}